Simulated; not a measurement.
{"property": "XPS core-level shifts at a defect", "host": "zinc-blende GaP", "formula": "GaP", "space_group": "F-43m", "defect": "Mg on a site of Ga next to Te on a site of P", "symbol": "Mg_Ga–Te_P(0)", "charge": 0, "series": ["Core-level shifts of Te in zinc-blende GaP", "Core-level shifts of Mg in zinc-blende GaP", "Core-level shifts of the host's atoms around a guest on a site of Ga next to Te on a site of P in zinc-blende GaP"], "method": "Every value is calculated by DFT, and not measured, in the plane-wave PAW program VASP 6.6.1. The cell has 216 sites, on a lattice from r²SCAN in our DFT code, with one mean-value k-point, a cutoff of 410 eV, a finer grid for the density than usual and the PAW files Ga_GW, Mg_GW, P_GW and Te_GW. The Ga that gets a hole has Ga_d_GW instead, whose d shell is in the valence, both with the hole and without, but not in the relaxation or the table of atoms. The start is the lowest state of this charge in an earlier search of many sites, shapes and spins, in r²SCAN and HSE06. Its relaxation is in the meta-GGA r²SCAN, as a closed shell. That state's bonds, charges and core levels are used to choose at most three atoms, within 5.5 Å of the defect. On that structure, r²SCAN, the screened hybrid HSE06 and the GGA PBEsol give each one's binding energy as the difference of two total energies (ΔSCF), without and with a whole core hole. Its electron leaves the cell, the valence electrons relax, and the atoms and the other core electrons are held. The hole has no spin, and there is no spin–orbit coupling. Such an energy holds a constant of the PAW file, so only its shift is given, from a reference in the same supercell. Our own code aligns each cell with the perfect one by its far atoms' core levels, and takes out the potential of a charged defect's images, as Kumagai and Oba's point charges (Phys. Rev. B 89, 195205) in the crystal's calculated static permittivity. Bader charges are from critic2, with the smooth valence density summed in the whole density's basins, so they can differ from all-electron ones. The warm-ups start from neutral atoms' density, which in a charged cell draws a harmless warning from VASP's mixer (BRMIX).", "definitions": "A positive shift is to a higher binding energy. It's that between two peaks of one sample, with one Fermi level, in the limit of few defects. A defect that moves the Fermi level also moves all the peaks together, which isn't counted. A charged defect's own potential is counted, with no screening by free carriers or by a nearby defect of the other sign. The initial-state part is from the Kohn–Sham core level in the ground state, and the screening part is the rest, which is negative where the electrons screen the hole better than at the reference. The final state is the one that an SCF with a closed shell reached, and there are no satellites, widths or intensities. Few atoms lie beside a dilute defect, so a shift doesn't show that its peak could be seen. A small v is a vacancy.", "lab_check": "This method missed its lab check, whose mark was a mean miss of 25%. On 36 shifts of a host's atom with one or two known bonds changed, r²SCAN's mean miss was 0.63 eV, or 56% of the measured shifts' mean size (59% in HSE06 and 52% in PBEsol). Of the 34 that were measured at 0.3 eV or more, it gave 33 the right sign and 1 almost no shift, but it gave the smaller shift of Si–H in silicon the wrong sign. All are lines of O, C, Si, Ge or As, so no metal's line was checked, and none was measured at a lone defect in a bulk crystal. They are of the same bond at a surface, at an interface or in a film, where its strain, screening and charge differ. Our shift was too large in 13 of the 14 where our defect was charged (mostly O–H), and too small in 15 of the 22 where it was neutral. On 6 shifts between two forms of a guest, mostly in heavily doped or implanted samples, r²SCAN's mean miss was 2.55 eV (89%), with every sign right. Most of that miss is from two shifts in SiO₂ between forms of opposite charge, which it made about 2.5 times too large.", "known_error": "In our tests in r²SCAN, a cell about twice as large moved 35 shifts at 16 charged defects by a mean 0.02 eV (1.5% of their mean size) and at most 0.08, and 12 shifts at 6 neutral ones by a mean 0.04 eV (6%) and at most 0.15, at a deep defect in silicon. A cutoff of 600 eV with harder PAW files for the light elements moved 20 shifts by a mean 0.01 eV (0.7%). Like atoms' core levels in the perfect cells differ by up to 0.04 eV, and mostly by under 0.01, so a shift of under 0.1 eV means little. Searching 61 defects again, with three times the random moves, found a lower state at 7 of their 183 stable charges (4%).", "notes": ["With one k-point, atoms that should be alike beside a deep defect in silicon can differ in their places and shifts, and the most shifted of them is the one given. This host has shown the same error.", "In our test on one pair of gas molecules, the frozen core of this PAW file for Mg made the Mg 2p shift 13% larger than all-electron ΔSCF's in PySCF."], "lines": [{"line": "Te 3d", "atom": "Te1", "which": "the defect's own Te", "neighbours_in_r²SCAN": "3 Ga at 2.61 Å and 1 Mg at 2.72 Å", "Bader_charge_in_r²SCAN_e": -0.67, "against": "the line of Te_P(+1) in the same crystal", "shift_eV": {"r²SCAN": -0.55, "HSE06": -0.56, "PBEsol": -0.52}, "agreement_between_methods": "The three methods agree on the sign. They span 0.04 eV, or 7% of their mean size.", "parts_in_r²SCAN_eV": {"initial_state": -0.65, "screening": 0.1}, "alignment_and_images_included_in_r²SCAN_eV": -0.22, "reference_sites_in_r²SCAN": [{"neighbours": "4 Ga at 2.64 Å", "Bader_charge_e": -0.48}]}, {"line": "Mg 2p", "atom": "Mg2", "which": "the defect's own Mg", "neighbours_in_r²SCAN": "3 P at 2.43 Å and 1 Te at 2.72 Å", "Bader_charge_in_r²SCAN_e": 1.54, "against": "the line of Mg_Ga(-1) in the same crystal", "shift_eV": {"r²SCAN": 0.53, "HSE06": 0.54, "PBEsol": 0.5}, "agreement_between_methods": "The three methods agree on the sign. They span 0.04 eV, or 8% of their mean size.", "parts_in_r²SCAN_eV": {"initial_state": 0.55, "screening": -0.02}, "alignment_and_images_included_in_r²SCAN_eV": 0.25, "reference_sites_in_r²SCAN": [{"neighbours": "4 P at 2.46 Å", "Bader_charge_e": 1.55}]}, {"line": "Ga 2p", "atom": "Ga8", "which": "the Ga whose bonds the defect changes most, or one of several such, which is on or near a site of its own, 2.6 Å from the nearest part of the defect", "neighbours_in_r²SCAN": "3 P at 2.33 to 2.34 Å and 1 Te at 2.61 Å", "Bader_charge_in_r²SCAN_e": 0.76, "against": "the line of Ga in the perfect crystal", "shift_eV": {"r²SCAN": 0.24, "HSE06": 0.25, "PBEsol": 0.21}, "agreement_between_methods": "The three methods agree on the sign. They span 0.04 eV, or 17% of their mean size.", "parts_in_r²SCAN_eV": {"initial_state": 0.26, "screening": -0.02}, "alignment_and_images_included_in_r²SCAN_eV": 0.03, "reference_sites_in_r²SCAN": [{"neighbours": "4 P at 2.36 Å", "Bader_charge_e": 0.8}]}], "structure_in_r²SCAN": {"shape": "One Te lies on a 4-fold site of P, with 3 Ga at 2.61 Å and 1 Mg at 2.72 Å. One Mg lies 0.33 Å from a 4-fold site of Ga, with 3 P at 2.43 Å and 1 Te at 2.72 Å. Those two atoms are 2.72 Å apart.", "largest_force_eV_per_Å": 0.02, "triplet_above_the_closed_shell_at_this_structure_and_k_point_eV": 2.12, "nearest_and_most_shifted_atoms": {"columns": "atom, x, y and z (Å from the defect's middle), Bader charge (e), and initial-state shift (eV; Ga 2p, Mg 2p, P 2p and Te 3d) from its own site in the perfect crystal, or for one of the defect's own atoms from its reference. The initial-state shifts of Ga are rough here, with the d shell frozen, which has moved them by up to 0.6 eV, or more than their size", "rows": ["Te1 -0.784 0.784 -0.784 -0.67 -0.65", "Mg2 0.784 -0.784 0.784 +1.54 +0.55", "P3 -0.857 -2.047 2.047 -1.07 -0.65", "P4 2.047 0.857 2.046 -1.07 -0.65", "P5 2.046 -2.047 -0.857 -1.07 -0.65", "Ga6 -2.281 -0.743 -2.281 +0.76 +0.24", "Ga7 0.744 2.282 -2.282 +0.76 +0.24", "Ga8 -2.281 2.282 0.743 +0.76 +0.24", "Ga9 0.567 -3.352 3.352 +0.79 -0.13", "Ga10 3.352 -3.352 0.566 +0.79 -0.13", "Ga11 3.352 -0.566 3.351 +0.79 -0.13", "P12 -0.772 3.536 -3.536 -0.79 +0.11", "P13 -3.536 3.536 -0.772 -0.79 +0.11", "P14 -3.536 0.771 -3.536 -0.79 +0.11", "Ga15 -2.142 -0.620 3.358 +0.80 -0.08", "Ga16 -2.142 -3.358 0.620 +0.80 -0.08"]}, "references": {"Mg_Ga(-1)": "One Mg lies on a 4-fold site of Ga, with 4 P at 2.46 Å.", "Te_P(+1)": "One Te lies on a 4-fold site of P, with 4 Ga at 2.64 Å."}, "primitive_cell_Å": ["2.7260 -2.7260 0.0000", "-2.7260 0.0000 -2.7260", "2.7260 2.7260 0.0000"], "supercell_matrix": [[-3, -6, -3], [-3, 0, 3], [-3, 0, -3]], "nearest_image_Å": 16.4}, "run_times": ["r²SCAN relaxation in VASP, with core levels and a triplet's single point, 3 runs (216 atoms): 685 to 1,134 s each on 16 vCPUs (AMD EPYC, Intel Xeon).", "r²SCAN relaxation of the perfect cell in VASP, with core levels (216 atoms): 505 s on 16 vCPUs (AMD EPYC).", "r²SCAN single point in VASP, and its Bader charges in critic2, 4 runs (216 atoms): 801 to 923 s each on 16 vCPUs (AMD EPYC, Intel Xeon).", "r²SCAN single points without a core hole and with each, in VASP, from a semilocal warm-up, 6 runs (216 atoms): 791 to 1,418 s each on 16 vCPUs (AMD EPYC, Intel Xeon).", "HSE06 single point without a core hole, in VASP, from a semilocal warm-up, 6 runs (216 atoms): 1,709 to 2,144 s each on 16 vCPUs (AMD EPYC, Intel Xeon).", "HSE06 single point with a core hole, in VASP, from a semilocal warm-up, 7 runs (216 atoms): 1,626 to 2,580 s each on 16 vCPUs (AMD EPYC, Intel Xeon).", "PBEsol single points without a core hole and with each, in VASP, from a semilocal warm-up, 6 runs (216 atoms): 366 to 894 s each on 16 vCPUs (AMD EPYC).", "PBEsol single point without a core hole, in VASP, from a semilocal warm-up (216 atoms): 176 s on 16 vCPUs (Intel Xeon)."]}